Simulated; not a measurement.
{"formula": "V10Si6C", "space_group": "P-31m", "property": "magnetic moments under pressure", "method": {"name": "r²SCAN, from cells of slightly less and more volume with the shape and atoms relaxed, at 0 K", "program": "dft", "known_error": "In our tests of r²SCAN on three strongly magnetic metals, the net moment's fall with pressure was within 12% of the measured one in two of them, but three times too small in YFe₂, and in 29 crystals whose d ln m/d ln V was 1 or more, another meta-GGA found no magnetic order in half, and typically differed by a factor of two in the rest."}, "caution": "The crystal's structure or ground state is in some doubt; see the notes after the results.", "values": {"log_moment_slope_with_log_volume": null, "hydrostatic_bulk_modulus_GPa": 214}, "structure": {"cell": {"a": 7.1, "c": 4.791}, "sites": [["V", "2c", "1/3", "2/3", 0], ["V", "2d", "1/3", "2/3", 0.5], ["V", "6k", 0.2377, 0, 0.2456], ["Si", "6k", 0.4016, 0, 0.7428], ["C", "1a", 0, 0, 0]], "relaxed_in": "r²SCAN", "starting_structure": "a guess, made by putting other elements into another crystal's structure, and relaxing or resizing it with learned potentials"}, "ground_state": {"method": "r²SCAN", "program": "dft", "energy_above_hull_meV_per_atom": 0, "magnetic_order": "ferromagnetic", "kind_of_order_is_decided_in_this_method": false}, "notes_on_the_results": {"notes": ["With 2% less and more volume (steps of 0.02 in ln V), and the shape and atoms relaxed, in the same magnetic order, the pressure changes by +4.47 and −4.09 GPa, which is a bulk modulus of 214 GPa. Each 1% of volume changes a by 0.32% and c by 0.37%.", "The moments are lost when squeezed, so no slope is given. From the squeezed cell to the stretched one, the integral of the spin density's size is 0.022, 0.056 and 0.083 μB per atom.", "The remaining notes are on the crystal's structure and ground state.", "The magnetic order is undecided, since the lowest states are too close to rank with confidence. DFT often gives a metal weak moments that the real one lacks, so this one's may not be real."]}, "run_times": {"this_property": ["r²SCAN relaxation in a fixed cell, 6 runs (17 atoms, 539 k-points, spin-polarised): from 46 s (2 steps) to 89 s (3 steps) on 16 vCPUs (AMD EPYC), summing to 6.2 min."]}}